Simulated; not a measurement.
{"formula": "Rh2Pt4Sb", "space_group": "C2/m", "property": "orbital make-up of the electronic states", "method": {"name": "r²SCAN, with Löwdin's projections of the states", "program": "our DFT code", "known_error": "In our tests on 61 crystals, our DFT code and VASP agreed within 0.05 eV on a centre and 1 point on a share nine times in ten, but another choice of orbitals often changes a share by 10 to 60% of itself, and typically moves a centre by 0.1 eV, or by 0.3 for an early metal's d and 0.7 for a metal's p."}, "notes": ["Our DFT code projects the states on free atoms' orbitals, made orthogonal by Löwdin's method, and our own script averages over energy, so counts and shares are approximate.", "A shell's centre is the mean energy of the middle 80% of its filled states, over all its element's atoms, and its marks are the means around their 10% and 90% points. Its count includes its share of the bonds, so a formally empty shell has one too.", "Energies are from the Fermi level, and states are counted down to −12 eV, or −17 for Sb 5s and Sb 5p. A shell may have gaps between its marks, so its centre is a mean and needn't be a level. Weight in a distant band can pull a mark far out, and the centre too.", "Densities of states are of both spins, and are converged to about 5%, except beside narrow peaks and in dips. Those at the Fermi level are averaged over about 0.1 eV, so beside a steep edge they take in its tail.", "The rest of the states lies in shells that aren't named, such as most elements' outer s, or in no orbital, as between the atoms. Most metals' empty p shells aren't projected on, so their neighbours' counts and shares take in part of that weight.", "These states are calculated without spin–orbit coupling, which would split Pt 5d and Sb 5p."], "values": {"filled_shells": {"Rh 4d": {"electrons_per_atom": 8.4, "centre_eV": -2.59, "lower_mark_eV": -5.4, "upper_mark_eV": -0.5}, "Pt 5d": {"electrons_per_atom": 9.0, "centre_eV": -3.46, "lower_mark_eV": -6.0, "upper_mark_eV": -0.8}, "Sb 5s": {"electrons_per_atom": 1.5, "centre_eV": -11.0, "lower_mark_eV": -12.1, "upper_mark_eV": -4.3}, "Sb 5p": {"electrons_per_atom": 3.1, "centre_eV": -5.47, "lower_mark_eV": -7.5, "upper_mark_eV": -2.1}}, "states_at_the_fermi_level_per_eV_per_atom": 1.03, "mean_states_per_eV_per_atom_in_ranges_from_the_fermi_level": {"−1.5 to 0 eV": 1.19, "−0.3 to 0 eV": 1.06, "0 to 0.3 eV": 0.94, "0 to 1.5 eV": 0.58}, "shares_at_the_fermi_level_percent": {"Pt 5d": 58, "Rh 4d": 36, "Sb 5p": 2, "Sb 5s": 1, "the rest": 4}, "states_at_the_fermi_level_per_eV_per_atom_of_its_element": {"Rh 4d": 1.28, "Pt 5d": 1.04, "Sb 5s": 0.055, "Sb 5p": 0.16}}, "structure": {"cell": {"a": 8.646, "b": 3.974, "c": 6.391, "beta": 99.61}, "sites": [["Rh", "4i", 0.2893, 0, 0.8648], ["Pt", "4i", 0.1452, 0, 0.4254], ["Pt", "4i", 0.4285, 0, 0.2921], ["Sb", "2a", 0, 0, 0]], "relaxed_in": "r²SCAN", "starting_structure": "a calculated one from the Alexandria database"}, "ground_state": {"method": "r²SCAN", "program": "our DFT code", "energy_above_hull_meV_per_atom": 45, "magnetic_order": "none"}, "notes_on_the_results": {"notes": ["Within 1.5 eV of the Fermi level the density of states, per eV and atom and averaged over about 0.1 eV, is highest (1.42) at the lower end of that range. Within 1.5 eV of the Fermi level it is lowest (0.34) at the upper end of that range."]}, "run_times": {"this_property": ["Our DFT code, r²SCAN single point with density of states (7 atoms, 600 k-points, 3,564-point k-mesh for the density of states): 36 s on 16 vCPUs (AMD EPYC)."]}}